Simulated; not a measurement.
{"formula": "CsNpGe2Br8", "space_group": "R-3", "property": "refractive index and optical absorption", "method": {"name": "r²SCAN+rVV10 by independent particles, moved to HSE06's gap, without excitons, local fields, phonons or spin–orbit coupling", "program": "dft", "known_error": "We have no test on magnets, and in our tests on 54 other crystals with direct gaps over 1.2 eV, it missed the refractive index measured below the gap by 3% on average."}, "notes": ["In a magnet one shift for all transitions is crude, and those within an ion's own shell, which colour many such crystals, are missing. Its magnetic order, with its orbitals, has less symmetry than the given structure, and so adds to any difference between polarisations. Domains, or warmth, would average that part out. With Np, spin–orbit coupling could lower the edge by anything from almost nothing to about 1.2 eV, and no value from this spectrum is corrected for that. If p, d or f levels of Np form a band edge, spin–orbit coupling mixes them, which can brighten a weak or forbidden transition, though not one that parity forbids, and can shrink the spread between polarisations. r²SCAN+rVV10 misplaces the f levels of Np, so the transitions from or to them are unreliable.", "Spin–orbit coupling, which is left out, splits a partly filled f shell, and may change the gap and this spectrum markedly.", "The onsets share the error of HSE06's gap. We have no test on such magnets, and in our tests on four magnetic dioxides of actinides HSE06 missed the measured gap by 0.3 eV on average.", "Coordinates of k are in the reciprocal axes of the conventional cell.", "The remaining notes are on the crystal's structure and ground state.", "A partly filled 5f shell has several states in r²SCAN, and a calculation can end in one that is up to 0.1 eV per atom above the lowest, with another gap and another ranking of the magnetic orders.", "The ground state's moments on neptunium are the spins alone, without the orbital moments that spin–orbit coupling brings. The real moments on neptunium, and their order, may be quite different, or they may vanish.", "r²SCAN puts the filled 5f levels of neptunium too high and the empty ones too low, so the real gap may be much wider than r²SCAN's, as it was by 1.5 to 2 eV in our tests of three dioxides.", "With spin–orbit coupling a gap in r²SCAN+rVV10 is usually too narrow, so it needn't be nearer the real one than the gap without.", "r²SCAN+rVV10 can choose the wrong magnetic order, or give one to a crystal that really has none."], "caution": "Some of these results are doubtful; see the notes after them.", "values": {"refractive_index_at_long_wavelengths": 1.94, "electronic_permittivity": 3.77, "refractive_index_at_589_nm": 2.01, "refractive_index_at_589_nm_by_polarisation": {"across c": 2.03, "along c": 1.95}, "birefringence_at_long_wavelengths": 0.074, "birefringence_at_589_nm": 0.1, "abbe_number": 20, "onset_of_direct_absorption_at_1_per_μm_eV": 3.3, "onset_above_band_gap_eV": 0.27, "onset_of_direct_absorption_at_10_per_μm_eV": 4.77, "direct_absorption_at_589_nm_per_μm": 0, "efficiency_of_an_ideal_solar_cell_0.5_μm_thick_by_direct_absorption_percent": 2.2}, "structure": {"cell": {"a": 7.378, "c": 26.952}, "sites": [["Cs", "3a", 0, 0, 0], ["Np", "3b", 0, 0, 0.5], ["Ge", "6c", 0, 0, 0.226], ["Br", "6c", 0, 0, 0.3155], ["Br", "18f", 0.0153, 0.3859, 0.7745]], "relaxed_in": "r²SCAN+rVV10", "starting_structure": "a calculated one from the Alexandria database"}, "ground_state": {"method": "r²SCAN+rVV10", "program": "dft", "energy_above_hull_meV_per_atom": 75, "magnetic_order": "ferromagnetic", "kind_of_order_is_decided_in_this_method": false}, "notes_on_the_results": {"notes": ["Every transition is moved up by 1.39 eV, which makes the least direct gap 3.12 eV, as in HSE06. The band gap in HSE06 is 3.03 eV, and without phonons nothing is absorbed between the two.", "The transition across r²SCAN+rVV10's least direct gap, at the zone-boundary point k = (0, 0.5, 1), is forbidden or nearly so: its Kane energy 2|p|²/m is under 0.01 eV. The first transition at that point whose mean Kane energy is 1 eV or more lies 1.86 eV higher.", "Some polarisation reaches 1 per μm at 3.21 eV, and at 3.68 eV all of them do, a spread of 0.47 eV. By axis, it is first reached at 3.27 eV across c and 3.56 eV along c.", "Up to 10 eV, the mean ε₂, smoothed by 0.1 eV, has peaks of 0.80 at 4.0 eV, 3.9 at 5.4 eV, 4.8 at 6.9 eV and 4.9 at 7.7 eV.", "Sunlight (AM1.5G) offers 1.7 mA/cm² above the band gap of 3.03 eV, of which a film 500 nm thick on a mirror, with no reflection at its front, absorbs 0.9 by direct transitions. With only the radiative loss of a perfect absorber with that gap, a film's efficiency would be 2.2%.", "The order of its spins splits polarisations that the given structure makes alike, so the spread of the onsets is unsure, and the birefringence may owe something to that order.", "The remaining notes are on the crystal's structure and ground state.", "The magnetic order is undecided, since the lowest states are too close to rank with confidence.", "The gap depends on the order: in r²SCAN+rVV10 and on the same k-points, another state, with opposed spins and no net moment, has a gap that is 0.11 eV wider.", "A distortion to a lower symmetry strains the crystal by up to 2.3% and shifts atoms by up to 0.05 Å, which is averaged out in the structure that is given."]}, "run_times": {"this_property": ["HSE06 single point with band energies, with its SCF unconverged, 2 runs (12 atoms, 18 k-points, bands at 9 k-points, spin-polarised): 35 to 57 s each on 16 vCPUs (AMD EPYC).", "PBEsol+U single point, 2 runs (12 atoms, 8 k-points, spin-polarised): 18 s to 2.6 min each on 4 vCPUs (Intel Xeon).", "PBEsol+U search for the lowest filling of the orbitals (12 atoms, 8 k-points, spin-polarised, light settings): 2.8 min on 4 vCPUs (Intel Xeon).", "HSE06 single point with band energies (12 atoms, 18 k-points, bands at 9 k-points, spin-polarised): 8.8 min on 16 vCPUs (Intel Xeon).", "r²SCAN+rVV10 single point with independent-particle optics, with its SCF unconverged (12 atoms, 100 k-points, 85 empty bands, spin-polarised): 2.3 min on 16 vCPUs (AMD EPYC).", "r²SCAN+rVV10 single point with independent-particle optics, 2 runs (12 atoms, 100 k-points, spin-polarised): 13 min (1 k-point for the optics, 37 empty bands) and 14 min (85 empty bands, k·p interpolation between the k-points) on 16 vCPUs.", "Together these used 11 vCPU-hours."]}}